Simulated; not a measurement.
{"formula": "CsSrNpBr6", "space_group": "P-31c", "property": "relaxed structure and formation energy", "method": {"name": "r²SCAN+U (U = 1 eV on Np)", "program": "dft", "known_error": "On 18 oxides and halides of Np and Pu in our tests, each left out of the fit of its elements' energies, it missed measured formation enthalpies by 0.04 eV per atom on average, but, partly against estimated enthalpies, it put some halides 0.05 to 0.27 too low."}, "notes": ["A learned potential took the relaxation's first steps, and DFT finished it. No distortion of lower symmetry was looked for, except any that an order of spins or orbitals brings, so the crystal may be unstable against one.", "The values with spin–orbit coupling rest on a further run, with no atom moved and the spins started along c. All the others leave it out.", "The hull is built from a list of measured and predicted phases of these elements, in the same method. Most of those were relaxed by a learned potential and then loosely by DFT, which in a few left the potential's cell as it was.", "The energies of the metals with a U, and of O₂, F₂ and Cl₂, each have a shift that is fitted to measured formation enthalpies.", "In our tests on halides, partly against estimated enthalpies, the method favoured trivalent Np too much, by up to 0.25 eV per atom, which bears on the energy above the hull.", "Our list of phases has no other structure of this formula, so none was compared.", "The moments on neptunium are the spins alone, without the orbital moment, which opposes the spin and is usually as large or larger. The real moments on neptunium, and their order, may be quite different, or they may vanish.", "Neptunium has no stable isotope, so this crystal is radioactive.", "The formation energy isn't corrected for spin–orbit coupling.", "In our tests on NpO₂ and PuO₂, the gap in r²SCAN+U was 0.9 to 1.4 eV too narrow (against the measured gaps in McCleskey et al., J. Appl. Phys. 113, 013515, 2013).", "With spin–orbit coupling a gap in r²SCAN+U is usually too narrow, so it needn't be nearer the real one than the gap without.", "r²SCAN+U can choose the wrong magnetic order, or give one to a crystal that really has none."], "caution": "Some of these results are doubtful; see the notes after them.", "values": {"formation_energy_eV_per_atom": -2.13, "energy_above_hull_meV_per_atom": 32, "band_gap_eV": 2.86, "gap_is_direct": true, "least_direct_gap_eV": 2.86, "density_g_per_cm3": 3.79, "volume_Å3_per_atom": 45.61, "magnetic_order": "ferromagnetic", "kind_of_order_is_decided_in_this_method": false, "net_moment_μB_per_formula_unit": 4.0, "band_gap_with_spin_orbit_eV": 2.73, "dimensions_of_bonding": 3, "is_polar": false, "nearest_neighbours_Å": {"Np–Br": 2.92, "Sr–Br": 3.05, "Cs–Br": 3.65}, "neighbours": {"Cs": "6 Br at 3.65 Å [CsBr₆ octahedron]", "Sr": "6 Br at 3.05 Å [SrBr₆ octahedron, angles 79 to 96°]", "Np": "6 Br at 2.92 Å [NpBr₆ octahedron, angles 83 to 96°]", "Br": "1 Np at 2.92 Å, 1 Sr at 3.05 Å and 1 Cs at 3.65 Å"}, "lowest_mixture_of_other_formulas": [{"formula": "CsSr2Br5", "space_group": "P2_1/c", "share_of_atoms": 0.444, "formation_energy_eV_per_atom": -2.352, "structure_is_by_analogy": true}, {"formula": "NpBr3", "space_group": "P6_3/m", "share_of_atoms": 0.333, "formation_energy_eV_per_atom": -1.975, "structure_is_from": "the Materials Project"}, {"formula": "Cs2NpBr5", "space_group": "Pnma", "share_of_atoms": 0.222, "formation_energy_eV_per_atom": -2.06, "structure_is_by_analogy": true}], "energy_above_that_mixture_meV_per_atom": 32}, "structure": {"cell": {"a": 7.864, "c": 15.332}, "sites": [["Cs", "2b", 0, 0, 0], ["Sr", "2c", "1/3", "2/3", 0.25], ["Np", "2d", "2/3", "1/3", 0.25], ["Br", "12i", 0.0124, 0.3798, 0.6416]], "relaxed_in": "r²SCAN+U (U = 1 eV on Np)", "before_relaxation": {"source": "a calculated one from the Alexandria database", "space_group": "P-31c", "cell": {"a": 7.873, "c": 15.604}, "sites": [["Cs", "2b", 0, 0, 0], ["Sr", "2c", "1/3", "2/3", 0.25], ["Np", "2d", "2/3", "1/3", 0.25], ["Br", "12i", 0.0158, 0.384, 0.6426]]}}, "notes_on_the_results": {"notes": ["Through its 6 Br, Sr shares edges with 3 Np. Through its 6 Br, Np shares edges with 3 Sr. That count leaves out Cs.", "The formation energy is relative to bcc Cs, fcc Sr (ferromagnetic in r²SCAN, unlike the real metal; the moments lower that metal by about 8 meV per Sr atom), Np's fitted energy and solid Br₂.", "The magnetic order is undecided, since the lowest states are too close to rank with confidence. The spins lie 7.9 Å or more apart and hardly couple, so they would be paramagnetic at all but the lowest temperatures.", "Occupations of the f shells' natural orbitals, out of 1 for each spin, with U = 1 eV on Np: Np, majority 1.00 × 4, 0.04, 0.02 × 2 and minority 0.04, 0.03 × 2, 0.01 × 3, 0.00. These 5f orbitals are found without spin–orbit coupling, which would mix them, so the real states are combinations of them.", "The electrons with a U may settle in several states, and this is the lowest that a search found in this cell.", "The band gap is direct, at Γ. Both edges of the gap belong to the majority spin. The conduction bands are as low at M, to within 0.01 eV."]}, "run_times": {"relaxation_and_ground_state": ["The learned potential PET-OMat, first guess at the structure, which DFT may not use (18 atoms): 12 s on 4 vCPUs (AMD EPYC).", "r²SCAN+U single point, 7 runs (18 atoms, spin-polarised): from 75 s (12 k-points, light settings) to 1.9 min (18 k-points, light settings) on 4 vCPUs (Intel Xeon), summing to 11 min.", "r²SCAN+U single point, 4 runs (36 atoms, spin-polarised, light settings): from 45 s (9 k-points) to 91 s (16 k-points) on 16 vCPUs (Intel Xeon), summing to 4.6 min.", "r²SCAN+U search for the lowest filling of the orbitals, 2 runs (18 atoms, 4 k-points, spin-polarised, light settings): 42 to 78 s each on 4 vCPUs (Intel Xeon).", "r²SCAN+U relaxation, 3 runs (18 atoms, spin-polarised): from 91 s (75 k-points, 2 steps) to 3.1 min (12 k-points, 9 steps) on 16 vCPUs (Intel Xeon), summing to 7.1 min.", "r²SCAN+U single point with band energies, 3 runs (18 atoms, spin-polarised): from 39 s (12 k-points, bands at 12 k-points) to 69 s (75 k-points, bands at 20 k-points) on 16 vCPUs (Intel Xeon), summing to 2.9 min.", "r²SCAN+U+SOC single point with band energies, 2 runs (18 atoms, 12 k-points): 4.0 min (bands at 12 k-points) and 6.2 min (with a search for the band edges over many further k-points) on 16 vCPUs (Intel Xeon).", "Together these used 7.5 vCPU-hours."]}}